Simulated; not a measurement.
{"formula": "Ag8SiS6", "space_group": "Pna2_1", "property": "relaxed structure and ground state", "method": {"name": "rVV10", "program": "VASP 6.6.1", "in_general": "The crystal is relaxed with density functional theory in VASP, a plane-wave PAW code, using rVV10, a nonlocal van der Waals functional, with spin. DFT starts from a learned potential's guess (PET-MAD or PET-OMat) where that lies near the starting structure, and from the starting structure too where the guess goes far. A few collinear magnetic orders are tried wherever a moment survives, and the relaxation keeps the starting symmetry unless such an order lowers it. All this is at 0 K, for perfectly ordered crystals, without zero-point energy, spin–orbit coupling or a Hubbard U. VASP gives the energies, forces and stresses, and our own optimiser moves the atoms and the cell, with the stress corrected for the finite cutoff."}, "structure": {"cell": {"a": 15.301, "b": 7.529, "c": 10.683}, "sites": [["Ag", "4a", 0.0104, 0.0211, 0], ["Ag", "4a", 0.0618, 0.2387, 0.2215], ["Ag", "4a", 0.0671, 0.577, 0.9008], ["Ag", "4a", 0.0909, 0.617, 0.5793], ["Ag", "4a", 0.1313, 0.2771, 0.7495], ["Ag", "4a", 0.2238, 1.0044, 0.9668], ["Ag", "4a", 0.2329, 0.8832, 0.5727], ["Ag", "4a", 0.2404, 0.6389, 0.7894], ["Si", "4a", 0.1235, 0.7368, 0.235], ["S", "4a", 0.009, 0.7292, 0.1171], ["S", "4a", 0.114, 0.8371, 0.7545], ["S", "4a", 0.1208, 0.5073, 0.3576], ["S", "4a", 0.1197, 0.272, -0.0114], ["S", "4a", 0.1282, 0.97, 0.3549], ["S", "4a", 0.2361, 0.7307, 0.1142]], "relaxed_in": "rVV10", "starting_structure": "a measured one from the Crystallography Open Database", "before_relaxation": {"space_group": "Pna2_1", "cell": {"a": 15.024, "b": 7.428, "c": 10.533}, "sites": [["Ag", "4a", 0.0158, 0.0078, 0], ["Ag", "4a", 0.0637, 0.2269, 0.2363], ["Ag", "4a", 0.0714, 0.5629, 0.9174], ["Ag", "4a", 0.0784, 0.5937, 0.5898], ["Ag", "4a", 0.1269, 0.2193, 0.7771], ["Ag", "4a", 0.2237, 0.9933, 0.9751], ["Ag", "4a", 0.2279, 0.8862, 0.5801], ["Ag", "4a", 0.2399, 0.6138, 0.7905], ["Si", "4a", 0.1235, 0.7294, 0.2498], ["S", "4a", 0.01, 0.7291, 0.1302], ["S", "4a", 0.114, 0.811, 0.7609], ["S", "4a", 0.1222, 0.4943, 0.3654], ["S", "4a", 0.1227, 0.2663, 0.0009], ["S", "4a", 0.1277, 0.9569, 0.3667], ["S", "4a", 0.2358, 0.7335, 0.1281]]}}, "values": {"volume_Å3_per_atom": 20.51, "density_g_per_cm3": 5.85, "formation_energy_eV_per_atom": -0.212, "band_gap_eV": 0.59, "least_direct_gap_eV": 0.59, "magnetic_order": "none"}, "measured": ["Measured at an unlisted temperature: a = 15.024 Å, b = 7.428 Å and c = 10.533 Å (Zeitschrift für Naturforschung B 32, 373, 1977; COD 7209375). The relaxed volume is 4.7% larger. In the measured cell, the relaxed fractional coordinates put the farthest atom 0.47 Å from its measured place. One Ag atom's 2 nearest Ag in the measured crystal lie at a mean of 3.09 Å, and in the relaxed one the same atoms lie at a mean of 3.35 Å. Either the calculation or the measurement may be at fault, since published coordinates are often much less sure than the cell."], "notes_on_the_results": {"notes": ["Relaxed Ag₈SiS₆: space group Pna2_1, 60 atoms in the primitive cell, 20.51 Å³ per atom, 5.85 g/cm³", "Neighbours: Ag1 and Ag5 have 4 S (3 at 2.52 to 2.63 and 1 at 3.32 to 3.36 Å) and 3 Ag at 2.94 to 3.29 Å [AgS₄, with angles of 86 to 133°; more S from 3.49 Å]. Ag2 has 4 S (2 at 2.65, 1 at 2.67 and 1 at 2.77 Å) and 4 Ag at 2.98 to 3.20 Å [AgS₄ tetrahedron, angles 98 to 118°]. Ag3 and Ag7 have 4 S at 2.57 to 2.98 Å and 3 Ag at 2.94 to 3.14 Å [AgS₄, with angles of 85 to 144°]. Ag4 has 3 S (1 at 2.53, 1 at 2.55 and 1 at 3.05 Å, the nearest two 151° apart) and 6 Ag at 2.96 to 3.25 Å [1 more S at 3.47 Å]. Ag6 has 4 S (3 at 2.58 to 2.65 and 1 at 3.09 Å) and 5 Ag at 3.14 to 3.41 Å. Ag8 has 2 S at 2.47 and 2.48 Å (171° apart) and 6 Ag at 2.94 to 3.35 Å. Si has 4 S (1 at 2.15, 1 at 2.16 and 2 at 2.17 Å) [SiS₄ tetrahedron, angles 107 to 113°]. S1 and S5 have 1 Si at 2.16 to 2.17 Å and 4 Ag at 2.48 to 3.05 Å. S2 has 8 Ag at 2.47 to 3.36 Å. S3 has 1 Si at 2.17 Å and 4 Ag (1 at 2.55, 2 at 2.65 and 1 at 2.98 Å). S4 has 6 Ag at 2.53 to 2.65 Å. S6 has 1 Si at 2.15 Å and 3 Ag (1 at 2.52, 1 at 2.60 and 1 at 2.70 Å). The shortest Ag–Si distance is 3.72 Å.", "DFT ends in this structure both from the starting structure and from a learned potential's guess.", "Formation energy: −0.212 eV per atom, from fcc Ag (space group Fm-3m), Si (space group Fd-3m) and orthorhombic S₈ (space group Fddd).", "Magnetism: no moments survive from a start with parallel spins.", "Band gap (rVV10): 0.59 eV, direct, at Γ."]}, "run_times": {"this_calculation": ["The learned potential PET-MAD, first guess at the structure, which DFT may not use (60 atoms): 17 s on 4 vCPUs (Intel Xeon).", "VASP, rVV10 single point, 5 runs (60 atoms): from 9.1 min (4 k-points, spin-polarised, light settings) to 39 min (32 k-points) on 32 vCPUs, summing to 2.0 h.", "The learned potential PET-OMat, finite-difference Hessian to precondition DFT's relaxation, 2 runs (60 atoms): 25 to 32 s each on 4 vCPUs (AMD EPYC).", "VASP, rVV10 relaxation, 2 runs (60 atoms): 64 min (12 k-points, 5 steps) and 8.4 h (4 k-points, 11 steps) on 32 vCPUs (AMD EPYC).", "VASP, rVV10 single point with band energies (60 atoms, 16 k-points, bands at 46 k-points): 54 min on 32 vCPUs (AMD EPYC).", "Together these used 394 vCPU-hours."]}}